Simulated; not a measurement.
{"material": "amorphous C₃₅Si₃₄N₃₁ at 2.934 g/cm³", "family": "covalent amorphous films", "design": {"base": "C", "second": "Si", "second_percent": 34, "third": "N", "third_percent": 31, "fourth": null, "fourth_percent": 0, "packing": 98}, "nominal_atomic_percent": {"C": 35.0, "N": 31.0, "Si": 34.0}, "method": "One cell of this glass, which learned potentials quenched from the melt and DFT then relaxed. One cell's values scatter about the glass's. Springs hindered gas molecules from forming while it was hot, and where there is Si they also hinder any O from bonding to C or H. The density is an input. So fast a quench leaves far more dangling bonds than a real film has, and the composition may really crystallise or unmix. VASP then calculated the cells in r²SCAN+rVV10 at one k-point, without spin. A cell counts as relaxed if no force is over 0.15 eV/Å. A learned potential proposes how the ions follow a strain or a field, and directions in which it slides are pinned. That can leave one cell's modulus a fifth too high. The moduli are Voigt's averages, an upper bound. Neighbours are counted within 0.4 Å of the sum of their covalent radii but not across four-membered rings, and their means are over the atoms other than hydrogen. The mean bond length averages each kind of bond's median, and leaves out bonds to hydrogen. The formation energy is from the elements' crystals and molecules, whose runs had their own cutoff and k-meshes, with no correction. The electrons' responses are plain r²SCAN's. The spectrum is of independent electrons on a finer mesh, with the empty bands raised by HSE06's shift. The index is at 633 nm, from ε∞ in a finite field, with that spectrum's dispersion. A defect's absorption can pull a cell's index below √ε∞.", "check_against_measurements": {"summary": "Against measurements on deposited films, at their measured densities, this method's mean error, and its root-mean-square error in a change, were: Young's modulus 15% high and 31% (9 cases, and 4 with no value); index 31% high and 76% (10 cases, and 7 with no value); dielectric constant κ 4% low and 23% (13 cases, and 1 with no value). Over amorphous materials of all sorts, they were 1% high and 2% for 50 bond lengths, and 1% high and 13% for 53 coordination numbers. The index did no better than predicting no change. No formation energy or thermal conductivity was compared.", "properties": {"Young's modulus": {"bar": "missed, with an error in a change of 31%, against a bar of 22% and 143% for predicting no change", "least_change_taken_as_resolved": "37%"}, "dielectric constant κ": {"bar": "missed, with an error in a change of 23%, against a bar of 15% and 40% for predicting no change", "least_change_taken_as_resolved": "27%"}, "mean bond length": {"bar": "missed, with an error in a change of 2.7% among films, against a bar of 2% and 22% for predicting no change", "least_change_taken_as_resolved": "4%"}, "mean coordination number": {"bar": "missed, with an error in a change of 13% (15% among films), against a bar of 10% and 69% for predicting no change", "least_change_taken_as_resolved": "17%"}}, "failed": {"refractive index": "an error in a change of 76%, against a bar of 3.5% and 18% for predicting no change"}}, "doubts": ["Its gap in r²SCAN is under 0.25 eV on the spectrum's finer mesh, and defect levels often inflate such a cell's ε∞, which here is 6.9."], "atoms_in_the_cell": {"C": 36, "N": 32, "Si": 35}, "density_g_per_cm3": 2.934, "youngs_modulus_gpa": 277.935, "mean_coordination": 3.515, "mean_bond_length_angstrom": 1.715, "formation_energy_ev_per_atom": -0.346, "pressure_gpa": 3.851, "bulk_modulus_gpa": 187.625, "shear_modulus_gpa": 110.898, "electronic_dielectric_constant": 6.852, "hse06_gap_between_levels_at_gamma_ev": 0.68, "failures": [], "structure_from_the_learned_potential": {"cubic_cell_side_angstrom": 10.179, "positions_angstrom": {"C": [[8.217, 0.908, 0.151], [7.042, 7.701, 7.934], [9.238, 0.218, 9.512], [5.57, 9.52, 7.554], [6.81, 3.379, 4.389], [10.171, 8.781, 7.906], [7.668, 5.954, 5.437], [4.521, 7.424, 8.618], [4.479, 7.224, 7.116], [5.582, 8.103, 7.632], [5.082, 3.369, 1.818], [4.716, 10.153, 6.734], [6.105, 4.328, 2.095], [5.003, 1.576, 4.906], [9.849, 8.691, 6.334], [3.632, 9.369, 6.236], [4.018, 0.788, 4.184], [0.907, 2.3, 7.295], [4.943, 2.436, 2.831], [6.838, 10.082, 7.962], [7.68, 8.965, 8.317], [0.997, 10.147, 1.906], [5.377, 1.254, 6.241], [2.781, 1.292, 3.597], [4.014, 1.264, 2.757], [6.809, 4.398, 3.292], [8.997, 9.288, 8.699], [0.9, 1.103, 6.792], [1.969, 7.481, 6.661], [1.699, 8.832, 4.403], [8.912, 8.982, 2.16], [5.637, 2.474, 4.095], [3.324, 8.054, 6.647], [0.966, 3.408, 7.979], [10.116, 9.425, 1.926], [0.978, 8.159, 5.702]], "N": [[4.584, 8.297, 3.508], [2.975, 4.622, 9.94], [0.708, 5.333, 1.312], [6.937, 7.296, 3.215], [5.168, 0.816, 10.137], [2.006, 5.873, 4.358], [3.757, 2.535, 8.223], [6.509, 5.195, 9.539], [8.269, 4.075, 7.451], [9.67, 6.69, 3.615], [2.754, 1.955, 0.442], [6.474, 2.598, 8.674], [9.681, 3.856, 3.768], [8.478, 1.326, 5.338], [2.797, 9.985, 8.887], [2.984, 4.845, 6.868], [10.018, 5.895, 8.854], [8.661, 3.821, 0.024], [1.956, 7.35, 9.802], [3.297, 6.357, 1.965], [8.239, 1.803, 2.512], [3.853, 8.929, 0.984], [5.778, 7.071, 0.846], [2.548, 3.929, 2.588], [6.285, 9.914, 2.358], [4.689, 5.59, 4.515], [0.352, 0.69, 9.549], [8.331, 6.2, 1.182], [0.133, 5.345, 6.126], [7.039, 9.062, 5.243], [5.591, 4.281, 6.837], [0.36, 2.623, 1.45]], "Si": [[3.369, 3.475, 1.062], [9.854, 4.664, 7.623], [3.297, 5.348, 3.378], [1.014, 7.238, 4.051], [2.214, 5.933, 0.636], [6.246, 8.777, 3.687], [0.789, 3.951, 2.442], [2.706, 3.916, 8.343], [1.788, 5.749, 6.047], [1.207, 1.345, 0.75], [3.289, 8.48, 9.603], [4.797, 0.119, 1.492], [3.666, 1.24, 9.37], [7.13, 0.464, 6.071], [0.882, 7.256, 8.441], [1.22, 10.177, 8.215], [9.334, 5.354, 4.673], [1.247, 0.311, 3.689], [6.675, 1.093, 9.364], [9.518, 5.36, 0.293], [7.452, 3.927, 8.963], [6.421, 5.94, 4.094], [4.452, 7.607, 1.853], [7.165, 4.366, 6.152], [8.439, 2.536, 4.025], [3.481, 9.231, 4.462], [7.829, 0.244, 1.874], [5.272, 2.714, 7.467], [6.011, 6.775, 9.318], [8.881, 2.441, 1.024], [4.487, 5.473, 6.281], [7.986, 7.74, 6.142], [9.943, 0.377, 5.523], [6.706, 5.636, 1.02], [8.496, 7.265, 2.498]]}}, "structure_relaxed_by_dft": {"cubic_cell_side_angstrom": 10.179, "positions_angstrom": {"C": [[8.216, 0.912, 0.169], [7.053, 7.709, 7.917], [9.238, 0.235, 9.521], [5.557, 9.537, 7.571], [6.843, 3.392, 4.392], [10.149, 8.77, 7.896], [7.664, 5.964, 5.443], [4.503, 7.428, 8.613], [4.478, 7.231, 7.098], [5.566, 8.114, 7.645], [5.119, 3.332, 1.772], [4.724, 10.164, 6.729], [6.11, 4.337, 2.1], [5.025, 1.592, 4.892], [9.834, 8.695, 6.322], [3.572, 9.419, 6.282], [4.054, 0.786, 4.182], [0.914, 2.297, 7.285], [4.979, 2.437, 2.811], [6.849, 10.092, 7.961], [7.678, 8.972, 8.33], [1.009, 10.151, 1.904], [5.388, 1.262, 6.239], [2.778, 1.295, 3.631], [4.033, 1.273, 2.771], [6.829, 4.388, 3.27], [9.001, 9.299, 8.705], [0.878, 1.103, 6.778], [1.958, 7.483, 6.685], [1.689, 8.829, 4.411], [8.927, 8.982, 2.173], [5.676, 2.471, 4.083], [3.321, 8.079, 6.675], [0.963, 3.392, 7.995], [10.128, 9.428, 1.913], [0.988, 8.139, 5.693]], "N": [[4.58, 8.278, 3.506], [2.967, 4.605, 9.927], [0.708, 5.327, 1.308], [6.946, 7.293, 3.191], [5.162, 0.778, 10.132], [2.009, 5.868, 4.35], [3.75, 2.517, 8.212], [6.53, 5.223, 9.551], [8.257, 4.076, 7.462], [9.669, 6.685, 3.631], [2.761, 1.95, 0.432], [6.463, 2.596, 8.681], [9.689, 3.858, 3.777], [8.468, 1.306, 5.358], [2.764, 9.982, 8.899], [2.982, 4.837, 6.852], [10.034, 5.882, 8.853], [8.65, 3.826, 0.035], [1.95, 7.347, 9.804], [3.309, 6.341, 1.949], [8.245, 1.806, 2.526], [3.832, 8.931, 0.997], [5.768, 7.097, 0.834], [2.552, 3.935, 2.568], [6.291, 9.899, 2.345], [4.701, 5.58, 4.504], [0.345, 0.713, 9.552], [8.346, 6.225, 1.173], [0.129, 5.331, 6.139], [7.035, 9.047, 5.227], [5.585, 4.299, 6.855], [0.358, 2.618, 1.454]], "Si": [[3.386, 3.46, 1.054], [9.849, 4.645, 7.638], [3.29, 5.337, 3.369], [1.025, 7.24, 4.037], [2.212, 5.922, 0.629], [6.238, 8.768, 3.679], [0.8, 3.948, 2.442], [2.711, 3.911, 8.322], [1.784, 5.754, 6.042], [1.22, 1.345, 0.756], [3.277, 8.483, 9.609], [4.788, 0.112, 1.508], [3.664, 1.223, 9.361], [7.112, 0.443, 6.08], [0.89, 7.252, 8.431], [1.2, 0.006, 8.206], [9.34, 5.354, 4.685], [1.264, 0.323, 3.69], [6.668, 1.088, 9.377], [9.518, 5.365, 0.288], [7.437, 3.93, 8.973], [6.431, 5.934, 4.07], [4.444, 7.609, 1.861], [7.155, 4.384, 6.16], [8.461, 2.529, 4.045], [3.479, 9.234, 4.485], [7.838, 0.25, 1.893], [5.263, 2.718, 7.459], [5.989, 6.788, 9.309], [8.881, 2.446, 1.029], [4.486, 5.482, 6.278], [7.979, 7.733, 6.132], [9.948, 0.363, 5.501], [6.715, 5.677, 1.039], [8.518, 7.268, 2.502]]}}, "run_times": ["melt and quenches on learned NEPs in LAMMPS, and an anneal on PET-MAD-S 1.6, 6 runs (97 to 103 atoms): 3,678 to 5,782 s each on 4 vCPUs (AMD EPYC).", "r²SCAN+rVV10 relaxation in VASP, 5 runs (97 to 103 atoms): 278 to 6,957 s each on 16 vCPUs (AMD EPYC, Intel Xeon).", "r²SCAN response to a field in VASP, 3 runs (97 to 103 atoms): 747 to 3,197 s each on 16 vCPUs (AMD EPYC, Intel Xeon).", "r²SCAN+rVV10 force constants in VASP, 3 runs (97 to 103 atoms): 873 to 1,123 s each on 16 vCPUs (AMD EPYC).", "r²SCAN+rVV10 elastic constants in VASP, 5 runs (97 to 103 atoms): 711 to 1,018 s each on 16 vCPUs (AMD EPYC, Intel Xeon).", "HSE06 levels in VASP, 3 runs (97 to 103 atoms): 72 to 930 s each on 16 vCPUs (AMD EPYC, Intel Xeon).", "r²SCAN optical spectrum in VASP, 3 runs (97 to 103 atoms): 380 to 547 s each on 16 vCPUs (AMD EPYC, Intel Xeon)."]}